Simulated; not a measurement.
{"formula": "LiNdP4O12", "space_group": "C2/c", "property": "lattice thermal conductivity", "of": {"temperature_K": 300}, "method": {"name": "the phonons' Boltzmann equation with three-phonon, four-phonon and isotope scattering, and wave-like tunnelling between branches, on forces from r²SCAN", "program": "Our DFT code, phono3py 4.13 and FourPhonon 1.3, with our own scripts for the force constants", "known_error": "In our test of r²SCAN near 300 K on 44 crystals that are bonded in three dimensions, it lay typically 13% above single crystals' measured values and 50% above polycrystals', and one in ten was off by a factor of 2."}, "notes": ["The conductivity is a mean over directions, for the perfect lattice as it is at 0 K, whether or not that survives to this temperature.", "The force constants were fitted to the forces in 70 randomly displaced supercells, with Born charges found by perturbation theory in our DFT code with r²SCAN.", "The strongest bonds set the cubic forces' share, which says little of a loosely held atom.", "The carriers' medians are weighted by the heat that each mode carries, and that of the free path needn't be the product of the other two. These medians follow whichever modes still carry the heat, so more scattering can raise them.", "Branches are counted from the lowest at each wavevector.", "The phonons' mesh has 150 wavevectors, and a listed mode's share of the heat is that of all its equivalent wavevectors together. The modes nearest Γ also stand for the longer waves that the mesh misses, so their shares, and those of the lowest frequencies, depend on the mesh. The four-phonon rates are sampled at random, so the lifetime and share of a mode that is scattered mostly that way can be far off.", "Tunnelling between branches is in the conductivity, and is left out of the shares of the heat and of the medians.", "The 4f levels of Nd, which scatter phonons and hold heat in a real crystal, are left out.", "An element's sites are numbered in the order in which the structure lists them.", "Wavevectors q are in the reciprocal axes of the conventional cell.", "Our tests of these vibrations against measurement had no crystal with a partly filled 4f shell in the core.", "The remaining notes are on the crystal's structure and ground state.", "Nd is calculated as trivalent, with its 4f electrons held in the core, so their moment and levels are left out. Its PAW file is pslibrary's, regenerated with an added f projector that was set by agreement with VASP.", "The gap in r²SCAN is usually too narrow, but the 4f levels that are left out, above all Pr's and Tb's, can really lie inside a wide gap, and make the real one narrower still."], "caution": "The crystal's structure or ground state is in some doubt; see the notes after the results.", "structure": {"cell": {"a": 16.485, "b": 7.066, "c": 9.796, "beta": 126.36}, "sites": [["Li", "4e", 0, 0.2023, 0.25], ["Nd", "4e", 0, 0.7003, 0.25], ["P", "8f", 0.1384, 0.0574, 0.1643], ["P", "8f", 0.1486, 0.3423, 0.5966], ["O", "8f", 0.0655, 0.006, 0.2024], ["O", "8f", 0.0738, 0.4024, 0.4168], ["O", "8f", 0.1144, 0.2207, 0.0502], ["O", "8f", 0.1305, 0.3861, 0.7248], ["O", "8f", 0.1599, 0.1179, 0.5879], ["O", "8f", 0.2438, 0.0864, 0.3454]], "relaxed_in": "r²SCAN", "starting_structure": "a measured one from the Crystallography Open Database"}, "values": {"conductivity_W_per_m_K": 3.3, "conductivity_by_axis_W_per_m_K": {"a": 3.3, "b": 3.2, "c": 3.0}, "principal_conductivities_W_per_m_K": [3.0, 3.2, 3.6], "isotopically_pure_conductivity_W_per_m_K": 3.3, "conductivity_in_100_nm_grains_W_per_m_K": 2.3, "conductivity_by_axis_within_one_100_nm_grain_W_per_m_K": {"a": 2.3, "b": 2.5, "c": 2.0}, "frequency_below_which_heat_is_carried_in_100_nm_grains_cm-1": {"50%": 62, "90%": 268}, "percent_of_heat_by_the_lowest_three_branches_in_100_nm_grains": 65, "lattice_thermal_diffusivity_mm2_per_s": 1.6, "isochoric_heat_capacity_MJ_per_m3_K": 2.04, "heat_carriers": {"median_free_path_nm": 36, "median_speed_km_per_s": 3.0, "median_lifetime_ps": 11, "percent_of_heat_capacity_that_carries_half_the_heat": 0.61}, "frequency_below_which_heat_is_carried_cm-1": {"50%": 52, "90%": 148}, "percent_of_heat_by_frequency_cm-1": {"0 to 50": 45, "50 to 100": 39, "100 to 150": 6, "150 to 200": 3, "200 to 250": 0, "250 to 300": 0, "300 to 350": 1, "350 to 400": 1, "400 to 450": 1, "over 450": 4}, "percent_of_heat_by_branch": {"1": 25, "2": 28, "3": 22, "4": 4, "5": 3, "6": 1, "7 to 108": 17}, "modes_that_carry_the_most_heat": [{"branch": 1, "at": "q = (0, 0, 1/5)", "equivalent_wavevectors": 2, "frequency_cm-1": 24, "speed_km_per_s": 2.9, "lifetime_ps": 78, "percent_of_heat": 4.4}, {"branch": 2, "at": "q = (1/3, 0, −1/5)", "equivalent_wavevectors": 2, "frequency_cm-1": 22, "speed_km_per_s": 3.0, "lifetime_ps": 76, "percent_of_heat": 4.3}, {"branch": 3, "at": "q = (1/3, 0, 0)", "equivalent_wavevectors": 2, "frequency_cm-1": 51, "speed_km_per_s": 5.6, "lifetime_ps": 20, "percent_of_heat": 4.2}, {"branch": 3, "at": "q = (0, 1/5, 0)", "equivalent_wavevectors": 2, "frequency_cm-1": 57, "speed_km_per_s": 5.7, "lifetime_ps": 12, "percent_of_heat": 3.3}, {"branch": 3, "at": "q = (1/3, 0, −1/5)", "equivalent_wavevectors": 2, "frequency_cm-1": 41, "speed_km_per_s": 5.2, "lifetime_ps": 18, "percent_of_heat": 3.1}, {"branch": 2, "at": "q = (1/3, 1/5, −1/5)", "equivalent_wavevectors": 4, "frequency_cm-1": 44, "speed_km_per_s": 3.9, "lifetime_ps": 14, "percent_of_heat": 2.8}, {"branch": 3, "at": "q = (1/3, 1/5, −1/5)", "equivalent_wavevectors": 4, "frequency_cm-1": 62, "speed_km_per_s": 5.0, "lifetime_ps": 8.1, "percent_of_heat": 2.8}, {"branch": 2, "at": "q = (1/3, 1/5, 0)", "equivalent_wavevectors": 4, "frequency_cm-1": 48, "speed_km_per_s": 3.4, "lifetime_ps": 16, "percent_of_heat": 2.5}], "heat_capacity_weighted_anharmonic_linewidth_percent_of_frequency": 1.7, "cubic_forces_at_classical_thermal_displacements_percent_of_harmonic": 13, "four_phonon_percent_of_heat_carrying_phonons_scattering": 15, "tunnelling_percent_of_conductivity": 10}, "ground_state": {"method": "r²SCAN", "program": "our DFT code", "energy_above_hull_meV_per_atom": 0, "magnetic_order_without_4f_moments": "none"}, "notes_on_the_results": {"notes": ["The direction of the lowest principal value lies 15° from c.", "The conductivity would be 19% higher without four-phonon scattering, and unchanged in the relaxation-time approximation.", "Our own correction for the longest sound waves, which phono3py's mesh samples poorly, gives 18% of the conductivity.", "The grains' walls are taken to scatter every phonon. The conductivity in grains includes 0.32 W/(m K) of tunnelling, which was calculated again with the walls' scattering added to the modes' widths. The values by axis within one grain include tunnelling.", "Tunnelling isn't calculated again for the mean values without four-phonon scattering and with one isotope of each element, but is held at 0.32 W/(m K).", "By the fitted force constants, the lowest optical mode at Γ is 67 cm⁻¹, with 55% of its kinetic energy on Nd, 28% on O and 16% on P; and the lowest mode of the waves that double the cell, at q = (1, 0, 1/2), is 51 cm⁻¹, moving the atoms mostly along b, with 44% of its kinetic energy on O (10% on O6), 28% on Nd and 27% on P (15% on P2 and 12% on P1). A mode can be low because its atoms are heavy, so these shares needn't show which atom is held most loosely.", "A separate calculation of its harmonic spectrum, by frozen waves, found no imaginary mode at its own wavevectors.", "The remaining notes are on the crystal's structure and ground state.", "Learned potentials relaxed some other structures of this formula and put them higher, and DFT didn't calculate them, so one may still be lower."]}, "run_times": {"this_property": ["Drawing of randomly displaced supercells: 6 s on 4 vCPUs (Intel Xeon).", "Our DFT code, r²SCAN single point, 74 runs: from 7 s (108 atoms, 2 k-points) to 46 s (180 atoms, 4 k-points) on 16 vCPUs (AMD EPYC), summing to 24 min.", "Our DFT code, r²SCAN DFPT permittivity and Born charges with their ground state (36 atoms, 24 k-points): 3.5 min on 16 vCPUs (AMD EPYC).", "phono3py and FourPhonon, phonon Boltzmann transport with three-phonon scattering and randomly sampled four-phonon processes, after a fit of force constants to given forces (36 atoms, 150 three-phonon q-points): 16 min on 16 vCPUs (AMD EPYC).", "Together these used 11 vCPU-hours."]}}